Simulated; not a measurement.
{"formula": "ZrB2", "space_group": "P6/mmm", "property": "relaxed structure and ground state", "method": {"name": "r²SCAN", "program": "ABINIT 10.8.3", "in_general": "The crystal is relaxed with density functional theory in ABINIT, a plane-wave PAW code, using r²SCAN, a meta-GGA functional, with spin. DFT starts from a learned potential's guess (PET-MAD or PET-OMat) where that lies near the starting structure, and from the starting structure too where the guess goes far. A few collinear magnetic orders are tried wherever a moment survives, and the relaxation keeps the starting symmetry unless such an order lowers it. All this is at 0 K, for perfectly ordered crystals, without zero-point energy, spin–orbit coupling, a Hubbard U or long-range dispersion forces. ABINIT's PAW files are the JTH set, which was made with PBE."}, "structure": {"cell": {"a": 3.167, "c": 3.548}, "sites": [["Zr", "1a", 0, 0, 0], ["B", "2d", "1/3", "2/3", 0.5]], "relaxed_in": "r²SCAN", "starting_structure": "a measured one from the Crystallography Open Database", "before_relaxation": {"space_group": "P6/mmm", "cell": {"a": 3.165, "c": 3.52}, "sites": [["Zr", "1a", 0, 0, 0], ["B", "2d", "1/3", "2/3", 0.5]]}}, "values": {"volume_Å3_per_atom": 10.27, "density_g_per_cm3": 6.08, "formation_energy_eV_per_atom": -1.069, "band_gap_eV": 0.0, "magnetic_order": "none"}, "measured": ["Measured at an unlisted temperature: a = 3.165 Å and c = 3.520 Å (Inorganic Materials (USSR) 8, 669, 1972; COD 1510856). The relaxed volume is 0.9% larger."], "notes_on_the_results": {"notes": ["Relaxed ZrB₂: space group P6/mmm, 3 atoms in the primitive cell, 10.27 Å³ per atom, 6.08 g/cm³", "Neighbours: Zr has 12 B at 2.55 Å and 8 Zr (6 at 3.17 and 2 at 3.55 Å). B has 3 B at 1.83 Å and 6 Zr at 2.55 Å.", "Formation energy: −1.069 eV per atom, from ω-Zr (space group P6/mmm, lower in r²SCAN than its usual form) and α-rhombohedral B (space group R-3m).", "Magnetism: no moments. No lower state came from starting with parallel spins.", "Band gap (r²SCAN): none, so it is a metal. Its electrons could fill whole bands, but these overlap the next by at least 1.45 eV. The density of states at the Fermi level, averaged over about 0.1 eV, is 0.09 per eV per atom."]}, "run_times": {"this_calculation": ["ABINIT, r²SCAN single point, 3 runs (3 atoms, light settings): from 23 s (900 k-points) to 44 s (900 k-points, spin-polarised) on 16 vCPUs (AMD EPYC), summing to 92 s.", "The learned potential PET-OMat, finite-difference Hessian to precondition DFT's relaxation, 2 runs (3 atoms): 11 s each on 4 vCPUs (AMD EPYC).", "ABINIT, r²SCAN relaxation, 2 runs (3 atoms, 2 steps): 56 s (900 k-points) and 64 s (4,335 k-points) on 16 vCPUs.", "ABINIT, r²SCAN single point with band energies (3 atoms, 1,584 k-points, bands at 288 k-points): 47 s on 16 vCPUs (AMD EPYC).", "Together these used 71 vCPU-minutes."]}}